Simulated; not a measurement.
{"formula": "LaZrGe", "space_group": "I4/mmm", "property": "electric field gradients and quadrupole couplings", "method": {"name": "r²SCAN", "program": "dft", "known_error": "In our tests on 74 crystals, none a known magnet or with a U, 83 quadrupole couplings lay typically 10% from the measured ones, but small ones can be far off, and in four salts with nearly degenerate d orbitals Fe's Mössbauer splittings were mostly 1.6 to 3 times too large."}, "notes": ["The gradients are for atoms at rest. Vzz is the tensor's principal value of largest size. A coupling is the size of eQVzz/h, for the isotope's tabulated quadrupole moment Q (Stone, IAEA, INDC(NDS)-0833, 2021).", "The gradients are those of the magnetic state, whose order, uneven filling of the orbitals or slight distortion can give a site a gradient or an asymmetry that the structure's symmetry forbids. Where it makes a site's atoms differ, the largest is given. An NQR line leaves out the hyperfine field of that order, which would split it.", "The remaining notes are on the crystal's structure and ground state.", "r²SCAN can give a metal moments that are too large, or that the real one lacks, and can choose the wrong order."], "caution": "Some of these results are doubtful; see the notes after them.", "values": {"sites": {"La": {"Vzz_1e21_V_per_m2": 0.08, "asymmetry": 0.0, "Vzz_axis": "along c (towards a neighbouring Ge)", "isotope": "139La", "quadrupole_coupling_size_MHz": 0.418, "highest_NQR_line_MHz": 0.09}, "Zr": {"Vzz_1e21_V_per_m2": 5.34, "asymmetry": 0.25, "isotope": "91Zr", "quadrupole_coupling_size_MHz": 22.7, "highest_NQR_line_MHz": 6.73}, "Ge": {"Vzz_1e21_V_per_m2": -0.24, "asymmetry": 0.0, "isotope": "73Ge", "quadrupole_coupling_size_MHz": 1.15, "highest_NQR_line_MHz": 0.192}}}, "structure": {"cell": {"a": 4.303, "c": 16.856}, "sites": [["La", "4e", 0, 0, 0.1773], ["Zr", "4c", 0, 0.5, 0], ["Ge", "4e", 0, 0, 0.3821]], "relaxed_in": "r²SCAN", "starting_structure": "a guess, made by putting other elements into a structure that a learned potential had relaxed, and scaling its cell"}, "ground_state": {"method": "r²SCAN", "program": "dft", "energy_above_hull_meV_per_atom": 38, "magnetic_order": "ferromagnetic"}, "notes_on_the_results": {"notes": ["At La, a coarser mesh of k-points changes the gradient by 22%.", "At Zr and Ge, a coarser mesh of k-points may change the gradient by up to a quarter, or by 0.04 × 10²¹ V/m² where it is small."]}, "run_times": {"this_property": ["r²SCAN single point with electric field gradients, 2 runs (6 atoms, spin-polarised): 23 s (1,125 k-points) and 52 s (2,700 k-points) on 16 vCPUs (AMD EPYC)."]}}